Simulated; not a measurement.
{"step": "RhCl* → Rh* + Cl*", "covered_by": "O*, 8 in the cell, or 7.5 a nm²", "face": "Rh(211)", "about": "Part of a network of reactions for the thermal atomic layer deposition of Rh on itself. The slab was cut from the crystal at rev-vdW-DF2's lattice (a = 3.811 Å), and is 8.4 Å thick, with its lowest 50% of atoms held. It has (111) terraces three atoms wide, between (100) steps. In rev-vdW-DF2's tests of this slab with Cl, CO and an adatom, a finer k-mesh than the energies' moved an energy of adsorption by up to 0.02 eV (1.3%), a wider cell (where the site was the same) by 0.006 eV (0.4%), and more held layers by 0.03 eV (1.7%), where the percentages are of those energies' mean size. The clean slab has no moment in rev-vdW-DF2, but r²SCAN+rVV10 has a magnetic state that is 2 meV an atom lower, which isn't used.", "method": "Plane-wave PAW DFT in our DFT code. rev-vdW-DF2 made the structures and vibrations, from starts that learned potentials proposed, and r²SCAN+rVV10, optB88-vdW and RPBE are single points on those structures. optB88-vdW is close kin to rev-vdW-DF2, so their agreement shows little. RPBE has no dispersion, so it binds large fragments too weakly, to the slab and to each other. A star marks what is adsorbed. Energies are electronic, with no zero-point energy unless they say so. PET-MAD ran with D3 dispersion. The slab is Rh72, with its lowest 36 atoms held, in a cell of 1.07 nm² by 25 Å, with a dipole correction. Its k-mesh is 2×2 shifted for structures and 3×3 for energies, which are extrapolated from a Gaussian smearing of 0.2 eV. Each energy had a search for lower electronic states. rev-vdW-DF2's also tested for a magnet, and the other methods have spin only where it found one. In a bond or a structure the slab's atoms are marked (s) and the layer's (l), and z is from the slab's highest atom under the layer alone. Atoms count as bonded within 1.22 times the sum of their covalent radii plus 0.1 Å, and hollows of different stacking aren't told apart. Wavenumbers are with the slab held still, so by the reduced mass the stretch of a bond to one of its atoms is too low, by up to about half where that atom is much the lighter. The layer is held still too, so the stretch of a heavy atom's bond to one of its light atoms can be several times too low. The layer's copies are spectators, and whatever the equation names is added to them. Every structure has that same count, which stay whole on the slab but are arranged anew, and its energy is taken against the layer alone, as its own search arranged it, which needn't be the lowest way. What is added can squeeze the spectators into the rest of a small cell, which can cost more than on a wide face at this coverage. Only a metal atom that is added, bare or in a complex, may bond to spectators, and not if one of its ligands is their like. Any other bond to one counts as another species, and so as another step. Whether such a layer would form, or last at a process's temperature, isn't tested here. Each reactant and product is at its lowest found, in a cell of its own with the whole layer.", "the_layer_alone_in_rev-vdW-DF2": {"copies_by_their_bonds": {"O to 3 Rh": 8}}, "search": "The learned potential PET-MAD began 18 scans and 40 guesses with the bonds half made, tried tops in 64 further arrangements of the spectators, and refined the lowest. Another search began from a low pose of RhCl* that DFT had relaxed, and DFT also tried pulling that apart. DFT tried only the lowest few paths, and a lower one may exist. Moves between sites, of the spectators too, are taken to be faster than the step.", "known_errors": ["Against 15 barriers of small molecules on Ru, Rh, Ir and NiAl, derived from measurements (three are those of functionals that match molecular beams, one of them RPBE), the mean absolute error was 0.41 eV (46% of the mean size) in rev-vdW-DF2, 0.50 (55%) in r²SCAN+rVV10, 0.35 (39%) in optB88-vdW and 0.16 (18%) in RPBE. On average rev-vdW-DF2 put the 7 from the gas 0.56 eV (77%) too low, the 5 splittings on the surface 0.29 eV (31%) too low and the 3 recombinations 0.28 eV (22%) too high. In rev-vdW-DF2, 29 differences between them of over 0.2 eV (0.87 on average) were 58% off, and 86% had the right sign. So rev-vdW-DF2 missed our pass mark (0.2 eV and 25%, with differences under 50% off and 85% right in sign). RPBE met it. Trends between faces are barely tested. No measured case had a halogen, a precursor or a large ligand, or was on Mo or a silicide.", "In all 26 whole reactions that were checked against tabulated enthalpies (of metal halides, carbonyls and RuO₄), all four methods put the way from the gaseous precursor to the film too far uphill, by a mean 1.6 to 1.9 eV a molecule (47% to 57% of the mean size). Their spread doesn't show this error, and how it's shared among the steps is unknown.", "That check is of clean faces. Among spectators only two values were checked, water's binding among O on Ru and CO's barrier to burning among O on Rh (with 0.44 of a layer, against the measured 0.5), and the mean absolute error was 0.18 eV (20% of the mean size) in rev-vdW-DF2, 0.33 (37%) in r²SCAN+rVV10, 0.18 (21%) in optB88-vdW and 0.27 (30%) in RPBE. These are too few for a pass.", "A lower arrangement may exist. A fragment that is no step's reactant has seldom had such a start.", "Of 161 random states and tops on covered faces, a search twice as long from another seed found one lower by over 0.1 eV for 29 (18%), by 1.12 eV at most, and only a higher one for 25. It found one for 1 of the 2 that had none.", "In 14 random cases with no spin in the narrower cells, VASP's r²SCAN+rVV10 gave the saddles' heights over their two ends within 0.008 eV of this program's on average (1.0% of their mean size), and 0.04 eV at worst."], "outcome": "The top is a saddle that was converged on DFT's forces, with a negative curvature along its mode. DFT relaxations from its two sides gave the structures before and after it. Those could stop at 0.05 eV/Å, so either may be a shelf and no true minimum.", "top_above_the_reactants_eV": {"covered": {"optB88-vdW": 0.67, "RPBE": 0.68}, "clean": {"rev-vdW-DF2": 0.23, "r²SCAN+rVV10": 0.24, "optB88-vdW": 0.19, "RPBE": 0.2}}, "top_above_the_products_eV": {"covered": {"r²SCAN+rVV10": 0.49, "optB88-vdW": 0.3, "RPBE": 0.43}, "clean": {"rev-vdW-DF2": 0.26, "r²SCAN+rVV10": 0.24, "optB88-vdW": 0.26, "RPBE": 0.31}}, "reaction_energy_eV": {"covered": {"rev-vdW-DF2": 0.26, "r²SCAN+rVV10": 0.27, "optB88-vdW": 0.38, "RPBE": 0.25, "range": "0.13 eV, 45% of their mean size (0.12 eV without RPBE)", "signs": "agree"}, "clean": {"rev-vdW-DF2": -0.03, "r²SCAN+rVV10": 0.0, "optB88-vdW": -0.06, "RPBE": -0.1}}, "rise_of_the_top_from_the_clean_face_eV": {"r²SCAN+rVV10": 1.26, "optB88-vdW": 1.07, "RPBE": 1.08, "signs": "agree"}, "rates": {"about": "By transition-state theory, at kT/h over the highest in free energy of the top and the two sides, with no tunnelling, diffusion or count of equivalent paths. Where two fragments meet, a constant is per site, and is to be multiplied by both coverages. The adsorbate's atoms vibrate harmonically on a rigid slab, with imaginary modes and those under 50 cm⁻¹ raised to that, which understates the entropy of what is loosely bound. They leave out the layer's own vibrations and the entropy of its arrangements.", "°C": [200, 300, 400], "forward": {"rev-vdW-DF2_zero_point_change_to_the_top_eV": -0.01, "rev-vdW-DF2_prefactor_over_the_top_at_300_°C_per_s": "5.4e+12", "log10_rate_constant_per_s": {"rev-vdW-DF2": [4.7, 6.1, 7.1], "r²SCAN+rVV10": [4.7, 6.1, 7.1], "optB88-vdW": [5.7, 6.9, 7.8], "RPBE": [5.6, 6.9, 7.8], "range": [1.0, 0.8, 0.7], "range_without_RPBE": [1.0, 0.8, 0.7]}}, "backward": {"rev-vdW-DF2_zero_point_change_to_the_top_eV": -0.01, "rev-vdW-DF2_prefactor_over_the_top_at_300_°C_per_s": "4.4e+12", "log10_rate_constant_per_s": {"rev-vdW-DF2": [7.3, 8.2, 8.9], "r²SCAN+rVV10": [7.5, 8.4, 9.1], "optB88-vdW": [9.6, 10.1, 10.5], "RPBE": [8.2, 9.0, 9.5], "range": [2.3, 1.9, 1.6], "range_without_RPBE": [2.3, 1.9, 1.6]}}}, "in_rev-vdW-DF2": {"apart": {"RhCl*": "Rh to 3 Rh; Cl to 1 Rh; Rh to a spectator's O", "Rh*": "Rh to 5 Rh; Rh to a spectator's O", "Cl*": "Cl to 2 Rh"}, "along_the_path": {"before": {"eV_against_the_top_on_the_structures_mesh": -0.12, "parting_Rh1–Cl2_Å": 2.44, "bonded": "Rh to 4 Rh; Cl to 1 Rh; Rh to a spectator's O (×2)"}, "top": {"eV_against_the_top_on_the_structures_mesh": 0.0, "parting_Rh1–Cl2_Å": 3.17, "bonded": "Rh to 4 Rh; Cl to 1 Rh; Rh to a spectator's O (×2)"}, "after": {"eV_against_the_top_on_the_structures_mesh": -0.06, "parting_Rh1–Cl2_Å": 3.94, "bonded": "Rh to 4 Rh; Cl to 2 Rh; Rh to a spectator's O (×2)"}}, "at_the_top": {"bonds_to_the_slab_Å": {"Rh1–Rh(s)": [2.59, 2.66, 2.76, 3.09], "Cl2–Rh(s)": [2.33]}, "bader_charge_e": 0.25, "bader_charges_e": {"Rh1": 0.65, "Cl2": -0.4}, "work_function_eV": {"the_layer_alone": 5.71, "with_it": 5.98}, "wavenumbers_cm-1": "45i 78 109 158 250 260", "to_the_nearest_spectators_Å": ["Rh1–O(l) 1.92", "Rh1–O(l) 1.95", "Cl2–O(l) 3.19"], "structure_Å": "Rh1 0.00 0.00 0.83; Cl2 0.88 2.60 2.41; Rh(s) 0.05 -0.59 -1.68; Rh(s) 0.38 1.92 -0.98; Rh(s) 2.47 0.26 -1.00; Rh(s) -1.24 -2.30 -0.06; Rh(s) 2.40 2.18 0.71; O(l) -1.80 -0.66 0.97; O(l) 1.93 0.25 0.91; O(l) -0.96 4.55 0.68"}}, "notes_on_the_results": {"doubts": ["The top, with the layer, moves an atom of the slab by about 1.23 Å, so it doesn't simply lie on the face as that was cut."]}, "run_times": ["a search for a fragment's layers with the learned potential PET-MAD (97 atoms): 5,657 s on 16 vCPUs (AMD EPYC).", "anneals by molecular dynamics, and relaxations with a learned potential, and not DFT (80 atoms): 47 s on one shared H100.", "relaxations with a learned potential, and not DFT (80 atoms): 1 s on one shared H100.", "rev-vdW-DF2 relaxation of a slab in our DFT code, 5 runs (80 atoms): 91 to 156 s each on 16 vCPUs (AMD EPYC, Intel Xeon).", "rev-vdW-DF2 single point on a slab in our DFT code, with a search for lower electronic states, 3 runs (80 to 82 atoms): 40 to 693 s each on 16 vCPUs (AMD EPYC, Intel Xeon).", "a search for a fragment's poses with the learned potential PET-MAD (74 atoms): 169 s on 16 vCPUs (AMD EPYC).", "a search for a step's saddles with the learned potential PET-MAD, 3 runs (74 to 82 atoms): 815 to 1,439 s each on 16 vCPUs (AMD EPYC, Intel Xeon).", "a search for a fragment's poses among spectators with the learned potential PET-MAD (82 atoms): 252 s on 16 vCPUs (Intel Xeon).", "rev-vdW-DF2 search for a saddle and its ends in our DFT code, with the learned potential PET-MAD choosing the steps, 3 runs (82 atoms): 523 to 1,556 s each on 16 vCPUs (AMD EPYC, Intel Xeon).", "r²SCAN+rVV10 single point on a slab in our DFT code, with a search for lower electronic states, 2 runs (80 to 82 atoms): 153 to 245 s each on 16 vCPUs (AMD EPYC).", "optB88-vdW single point on a slab in our DFT code, with a search for lower electronic states, 2 runs (80 to 82 atoms): 48 to 72 s each on 16 vCPUs (AMD EPYC).", "RPBE single point on a slab in our DFT code, with a search for lower electronic states, 2 runs (80 to 82 atoms): 46 to 97 s each on 16 vCPUs (AMD EPYC, Intel Xeon).", "rev-vdW-DF2 force constants of an adsorbate by finite differences in our DFT code (82 atoms): 183 s on 16 vCPUs (AMD EPYC)."]}